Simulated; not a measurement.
{"formula": "Fr3Lu(PO4)2", "space_group": "P-3m1", "property": "spin–orbit splittings at the band edges", "method": {"name": "r²SCAN with spin–orbit coupling", "program": "dft", "known_error": "In our tests on 11 semiconductors with no atom heavier than tellurium, r²SCAN's split-off energies were typically 5% under the measured ones (in Carrier and Wei, arXiv:cond-mat/0403409), while its gaps are usually too narrow, and its spin splittings have had only one test against measurement (Sakano et al., arXiv:1205.3005)."}, "notes": ["The bands, and so the gap, were made self-consistent with spin–orbit coupling, with no atom moved.", "The crystal has an inversion, which with time reversal keeps every level twofold, so no band's spins are split.", "r²SCAN puts lutetium's filled 4f level too high, so it may form the valence top here or mix into it, where a real crystal's doesn't.", "The remaining notes are on the crystal's structure and ground state.", "Nearly all the compounds of Fr from which the hull is built are copies of like elements' compounds, so a missing competing phase is likelier than usual.", "The gap in r²SCAN is typically 20 to 30% too narrow, by our tests."], "structure": {"cell": {"a": 5.768, "c": 8.76}, "sites": [["Fr", "1a", 0, 0, 0], ["Fr", "2d", "1/3", "2/3", 0.2264], ["Lu", "1b", 0, 0, 0.5], ["P", "2d", "1/3", "2/3", 0.6967], ["O", "2d", "1/3", "2/3", 0.8714], ["O", "6i", 0.1865, 0.8135, 0.6382]], "relaxed_in": "r²SCAN", "starting_structure": "a guess, made by putting other elements into a known structure and scaling its cell"}, "values": {"r²SCAN_gap_without_the_coupling_eV": 5.18, "r²SCAN_gap_with_the_coupling_eV": 5.17, "valence_top_at": "M", "conduction_bottom_at": "Γ", "valence_spin_splitting_meV": 0, "valence_spin_splitting_coefficient_α_eV_Å": 0, "conduction_spin_splitting_meV": 0, "conduction_spin_splitting_coefficient_α_eV_Å": 0}, "ground_state": {"method": "r²SCAN", "program": "dft", "energy_above_hull_meV_per_atom": 0, "magnetic_order": "none"}, "notes_on_the_results": {"notes": ["Without the coupling, neither edge is a threefold level that lies clear of the other bands, so no split-off energy is given."]}, "run_times": {"this_property": ["r²SCAN+SOC single point with band energies (14 atoms, 48 k-points, with a search for the band edges over many further k-points): 4.3 min on 16 vCPUs (Intel Xeon)."]}}